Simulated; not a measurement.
{"fragment": "Ru(Me-amd)2(CO)2", "formula": "RuC10H18N4O2", "covered_by": "CO*, 9 in the cell, or 5.7 a nm²", "abbreviations": {"Me-amd": "N,N'-dimethylacetamidinate, C4H9N2"}, "face": "Ru(0001)", "about": "Part of a network of reactions for the thermal atomic layer deposition of Ru on itself. The slab was cut from the crystal at rev-vdW-DF2's lattice (a = 2.711, c = 4.276 Å), and is 6.4 Å thick, with its lowest 50% of atoms held. In rev-vdW-DF2's tests of this slab with Cl, CO and an adatom, a finer k-mesh than the energies' moved an energy of adsorption by up to 0.01 eV (0.5%), a wider cell (where the site was the same) by 0.01 eV (0.6%), and more held layers by 0.07 eV (3.3%), where the percentages are of those energies' mean size.", "method": "Plane-wave PAW DFT in our DFT code. rev-vdW-DF2 made the structures and vibrations, from starts that learned potentials proposed, and r²SCAN+rVV10, optB88-vdW and RPBE are single points on those structures. optB88-vdW is close kin to rev-vdW-DF2, so their agreement shows little. RPBE has no dispersion, so it binds large fragments too weakly, to the slab and to each other. A star marks what is adsorbed. Energies are electronic, with no zero-point energy unless they say so. PET-MAD ran with D3 dispersion. The slab is Ru100, with its lowest 50 atoms held, in a cell of 1.59 nm² by 27.5 Å, with a dipole correction. Its k-mesh is 2×2 shifted for structures and 3×3 shifted for energies, which are extrapolated from a Gaussian smearing of 0.2 eV. Each energy had a search for lower electronic states. rev-vdW-DF2's also tested for a magnet, and the other methods have spin only where it found one. In a bond or a structure the slab's atoms are marked (s) and the layer's (l), and z is from the slab's highest atom under the layer alone. Atoms count as bonded within 1.22 times the sum of their covalent radii plus 0.1 Å, and hollows of different stacking aren't told apart. Wavenumbers are with the slab held still, so by the reduced mass the stretch of a bond to one of its atoms is too low, by up to about half where that atom is much the lighter. The layer is held still too, so the stretch of a heavy atom's bond to one of its light atoms can be several times too low. The layer's copies are spectators, and whatever the equation names is added to them. Every structure has that same count, which stay whole on the slab but are arranged anew, and its energy is taken against the layer alone, as its own search arranged it, which needn't be the lowest way. What is added can squeeze the spectators into the rest of a small cell, which can cost more than on a wide face at this coverage. Only a metal atom that is added, bare or in a complex, may bond to spectators, and not if one of its ligands is their like. Any other bond to one counts as another species, and so as another step. Whether such a layer would form, or last at a process's temperature, isn't tested here.", "the_layer_alone_in_rev-vdW-DF2": {"copies_by_their_bonds": {"C to 1 Ru": 8, "C to 3 Ru": 1}}, "known_errors": ["Against 9 binding energies of H, O and small molecules on Ru, Rh and Ir, derived from measurements, the mean absolute error was 0.33 eV (29% of the mean size) in rev-vdW-DF2, 0.49 (43%) in r²SCAN+rVV10, 0.33 (29%) in optB88-vdW and 0.29 (25%) in RPBE. In rev-vdW-DF2, all of them were too strong. RPBE's error is mostly that of NH₃ and two alkanes, which it binds too weakly or not at all. In rev-vdW-DF2, 7 differences between them of over 0.2 eV (0.61 on average) were 25% off, and 100% had the right sign. So rev-vdW-DF2 missed our pass mark (0.2 eV and 25%, with differences under 50% off and 85% right in sign). Trends between faces are barely tested. No measured case had a halogen, a precursor or a large ligand, or was on Mo or a compound.", "In all 26 whole reactions that were checked against tabulated enthalpies (of metal halides, carbonyls and RuO₄), all four methods put the way from the gaseous precursor to the film too far uphill, by a mean 1.6 to 1.9 eV a molecule (47% to 57% of the mean size). Their spread doesn't show this error, and how it's shared among the steps is unknown.", "That check is of clean faces. Among spectators only two values were checked, water's binding among O on Ru and CO's barrier to burning among O on Rh (with 0.44 of a layer, against the measured 0.5), and the mean absolute error was 0.18 eV (20% of the mean size) in rev-vdW-DF2, 0.33 (37%) in r²SCAN+rVV10, 0.18 (21%) in optB88-vdW and 0.27 (30%) in RPBE. These are too few for a pass.", "A lower arrangement may exist. A fragment that is no step's reactant has seldom had such a start.", "Of 161 random states and tops on covered faces, a search twice as long from another seed found one lower by over 0.1 eV for 29 (18%), by 1.12 eV at most, and only a higher one for 25. It found one for 1 of the 2 that had none.", "In 14 random cases with no spin in the narrower cells, VASP's r²SCAN+rVV10 gave the saddles' heights over their two ends within 0.008 eV of this program's on average (1.0% of their mean size), and 0.04 eV at worst."], "search": "The learned potential PET-MAD relaxed 56 starts, and then 32 changes to the lowest. The starts brought the free molecule down onto the layer or into a hole in it, or took its poses from the clean face, so a lower form may lie behind a barrier. One more had DFT's state on the clean face, held while the spectators settled. Another learned potential relaxed the lowest again. DFT relaxed 6 of the proposed structures.", "reaction": "Ru(Me-amd)2(CO)2(g) → Ru(Me-amd)2(CO)2*", "its_energy_eV": {"covered": {"rev-vdW-DF2": -4.56, "r²SCAN+rVV10": -5.27, "optB88-vdW": -4.28, "RPBE": 1.27, "range": "6.54 eV, 170% of their mean size (0.99 eV without RPBE)", "signs": "differ, but only by RPBE's"}, "clean": {"rev-vdW-DF2": -4.72, "r²SCAN+rVV10": -5.53, "optB88-vdW": -4.61, "RPBE": -0.78}}, "rise_from_the_clean_face_eV": {"rev-vdW-DF2": 0.16, "r²SCAN+rVV10": 0.26, "optB88-vdW": 0.33, "RPBE": 2.05, "range": "1.89 eV, 270% of their mean size (0.17 eV without RPBE)", "signs": "agree"}, "entrance": "PET-MAD pressed the molecule through the layer onto the slab and lifted it off in several ways, and DFT relaxed only the highest point of the lowest one or two, with the height of its centre held and springs that keep its bonds from stretching far, which can raise it. A point whose layer then moved by over 0.8 Å is passed over, so the easiest way in may be lower. It lay 3.2 Å from the slab, and at -0.77 eV against the free molecule in rev-vdW-DF2. So no clear barrier over the gas was seen, but the potential may hide one further in. The layer moved by up to 0.7 Å in that relaxation, so a point further in may lie higher.", "in_rev-vdW-DF2": {"bonded": "Ru to 2 Ru; N to 1 Ru (×3); H to 1 Ru; N to 2 Ru; C to 1 Ru", "bonded_on_the_clean_face": "Ru to 2 Ru; N to 1 Ru (×3); H to 1 Ru; N to 2 Ru; C to 1 Ru", "bonds_to_the_slab_Å": {"Ru1–Ru(s)": [2.75, 2.8], "N6–Ru(s)": [2.13], "N12–Ru(s)": [2.18], "H18–Ru(s)": [1.98], "N21–Ru(s)": [2.22, 2.23], "N27–Ru(s)": [2.13], "C34–Ru(s)": [2.01]}, "own_bonds_Å": {"C2–N6": 1.47, "N6–C7": 1.31, "C7–C8": 1.5, "Ru1–N12": 2.21, "C7–N12": 1.41, "N12–C13": 1.48, "C17–N21": 1.47, "Ru1–C22": 2.2, "N21–C22": 1.41, "C22–C23": 1.5, "Ru1–N27": 2.2, "C22–N27": 1.38, "N27–C28": 1.48, "Ru1–C32": 1.87, "C32–O33": 1.16, "Ru1–C34": 2.0, "C34–O35": 1.21}, "bader_charge_e": -0.49, "bader_charges_e": {"Ru1": 0.73, "C2": 0.3, "N6": -1.1, "C7": 0.93, "C8": 0.01, "N12": -1.01, "C13": 0.3, "C17": 0.3, "N21": -1.0, "C22": 0.69, "C23": 0.03, "N27": -1.02, "C28": 0.3, "C32": 0.88, "O33": -1.11, "C34": 0.64, "O35": -1.08}, "work_function_eV": {"the_layer_alone": 6.2, "with_it": 5.21}, "wavenumbers_cm-1": "55 62 75 93 99 118 124 135 146 155 175 181 187 207 212 214 226 234 240 251 263 263 270 279 317 327 345 380 382 403 405 407 417 433 448 460 488 498 516 525 530 559 575 592 602 755 786 922 936 989 998 1002 1008 1043 1061 1066 1074 1075 1088 1090 1092 1109 1127 1242 1247 1320 1325 1352 1362 1366 1379 1390 1395 1407 1411 1415 1417 1419 1428 1438 1439 1449 1456 1485 1510 1594 1940 2672 2910 2926 2936 2947 2956 2977 2985 3000 3006 3039 3043 3046 3050 3052 3066 3080 3095", "to_the_nearest_spectators_Å": ["H20–O(l) 2.10", "H5–O(l) 2.21", "H14–O(l) 2.29"], "structure_Å": "Ru1 0.00 0.00 2.30; C2 -3.87 2.51 2.80; H3 -4.70 2.19 2.16; H4 -3.92 1.90 3.72; H5 -4.03 3.57 3.06; N6 -2.60 2.34 2.07; C7 -1.48 2.45 2.75; C8 -1.46 2.93 4.18; H9 -0.76 2.36 4.80; H10 -1.15 3.99 4.18; H11 -2.45 2.88 4.64; N12 -0.25 2.19 2.12; C13 0.90 2.89 2.76; H14 1.82 2.54 2.29; H15 0.99 2.66 3.83; H16 0.82 3.98 2.63; C17 -3.41 -0.58 2.46; H18 -4.02 0.09 1.80; H19 -3.04 0.09 3.24; H20 -4.09 -1.33 2.88; N21 -2.27 -1.19 1.74; C22 -1.32 -1.73 2.63; C23 -1.75 -2.26 3.97; H24 -2.24 -3.24 3.82; H25 -0.91 -2.39 4.65; H26 -2.48 -1.60 4.46; N27 -0.15 -2.18 2.04; C28 0.70 -3.06 2.85; H29 0.95 -2.62 3.83; H30 1.64 -3.23 2.32; H31 0.20 -4.03 3.00; C32 0.38 0.06 4.13; O33 0.65 0.08 5.26; C34 1.93 -0.06 1.80; O35 3.05 -0.14 2.26; Ru(s) -1.50 -0.15 -0.06; Ru(s) 1.30 -0.08 -0.12; Ru(s) -2.80 2.26 -0.05; Ru(s) -0.11 2.27 -0.05; Ru(s) -4.17 -0.07 -0.17; Ru(s) -2.78 -2.40 -0.05; Ru(s) -0.08 -2.45 -0.07; O(l) -4.45 -3.39 2.69; O(l) -2.87 5.37 2.56; O(l) 4.03 3.06 2.62"}, "run_times": ["a search for a fragment's layers with the learned potential PET-MAD (162 atoms): 6,387 s on 16 vCPUs (Intel Xeon).", "anneals by molecular dynamics, and relaxations with a learned potential, and not DFT (118 atoms): 121 s on one shared H100.", "relaxations with a learned potential, and not DFT, 2 runs (118 to 153 atoms): 3 s each on one shared H100.", "rev-vdW-DF2 relaxation of a slab in our DFT code, 10 runs (118 to 153 atoms): 277 to 2,767 s each on 16 vCPUs (AMD EPYC, Intel Xeon).", "rev-vdW-DF2 single point on a slab in our DFT code, with a search for lower electronic states, 4 runs (118 atoms): 59 to 1,641 s each on 16 vCPUs (AMD EPYC, Intel Xeon).", "a search for a fragment's poses with the learned potential PET-MAD (135 atoms): 962 s on 16 vCPUs (AMD EPYC).", "a search for a fragment's poses among spectators with the learned potential PET-MAD (153 atoms): 1,670 s on 16 vCPUs (AMD EPYC).", "a search for spectators' places around a held fragment with the learned potential PET-MAD (153 atoms): 154 s on 16 vCPUs (Intel Xeon).", "r²SCAN+rVV10 single point on a slab in our DFT code, with a search for lower electronic states, 4 runs (118 to 153 atoms): 514 to 936 s each on 16 vCPUs (AMD EPYC, Intel Xeon).", "optB88-vdW single point on a slab in our DFT code, with a search for lower electronic states, 4 runs (118 to 153 atoms): 146 to 309 s each on 16 vCPUs (AMD EPYC, Intel Xeon).", "RPBE single point on a slab in our DFT code, with a search for lower electronic states, 4 runs (118 to 153 atoms): 111 to 321 s each on 16 vCPUs (AMD EPYC, Intel Xeon).", "a run of our DFT code that needed more memory, 3 runs (118 to 153 atoms): 367 to 898 s each on 16 vCPUs (Intel Xeon).", "rev-vdW-DF2 single point on a slab in our DFT code, with a search for lower electronic states, 3 runs (118 to 153 atoms): 1,232 to 1,632 s each on 32 vCPUs (AMD EPYC, Intel Xeon).", "rev-vdW-DF2 force constants of an adsorbate by finite differences in our DFT code, 6 runs (153 atoms): 1,401 to 4,752 s each on 16 vCPUs (AMD EPYC, Intel Xeon).", "rev-vdW-DF2 relaxation with a molecule's height held in our DFT code, with the learned potential PET-MAD choosing the steps, 2 runs (153 atoms): 1,358 to 1,384 s each on 16 vCPUs (AMD EPYC)."]}